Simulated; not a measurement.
{"material": "amorphous SiO₂/largely crystalline HfO₂ with an oxide layer of 75% P and 25% Nd", "family": "dipole layers between amorphous silica and largely crystalline hafnia", "design": {"dopant": "P", "codopant": "Nd", "share": 25}, "added_cations_1e14_per_cm2": {"Nd": 1.81, "P": 5.44}, "method": "Learned potentials made this structure. NEP89 quenched the two films, and PET-MAD relaxed them, and then, with every mass set to 25 u, melted the middle of the stack at 5000 K, held it at 3200 K for 4.5 ps, cooled it to 1400 K in 9 ps and then to 100 K, and relaxed it. r²SCAN in our DFT code at 500 eV (PAW, Γ point, dipole correction) then relaxed it for up to 12 steps, towards 0.12 eV/Å. Atoms tagged 0 stayed where the potentials put them, and those tagged 2 moved as one body. The undoped stacks' and crystalline oxides' values were calculated beforehand in our DFT code, with the same PAW files. A threshold shift is the vacuum step of a blank, which is the same stack with a layer of HfO₂, less this stack's. The learned potential is poor for open 4f shells, so it melted La in place of Nd, and only the DFT relaxation tells the two apart. There Nd is trivalent, with its 4f electrons held in the core, so their levels are left out of the gap. In trials with P alone, no chain of bonds joined the silica to the hafnia in 3 of 16 cells. The shift of such a cell is that of two separate faces with the oxide between them, and not of a bonded gate stack.", "check_against_measurements": "This method missed its check: for six elements, differences between mean shifts were 0.32 V off, where 0.25 was allowed and predicting no change gives 0.44. That supports a large change's direction, and not its size. The other quantities are unchecked. No measured shift was compared for Nd. No measured shift was compared for P.", "limits": "There is no silicon channel, gate metal or fixed charge, and the layer was put at the interface by hand. The potentials have no explicit long-range electrostatics. PET-MAD's energies favour large dipoles more than r²SCAN's do, so it probably exaggerates differences between layers. The slab's free faces can set its gap. The melt's height is fixed by an assumed volume for each oxide, which the added thickness mostly repeats.", "note": "This is one small glass. Its step scatters from glass to glass by 0.6 to 1.2 V, depending on the layer, so only the mean of many is a prediction. A state's shares are as our DFT code divides it among the atoms, and another division would give other shares.", "caution": "Some of these results are doubtful; see the notes after them.", "zero_of_the_shifts": "The blank only adds HfO₂ to HfO₂, which should shift nothing, yet its vacuum step lies 0.26 ± 0.05 V from that of the stack with no layer, for an unknown cause. So the zero of these shifts is unsure by about that much, and those from the blank were mostly more negative than the measured ones.", "threshold_shift_of_all_cells_V": {"mean": -0.706, "standard_error": 0.099, "cells": 126, "mean_from_the_stack_with_no_layer": -0.432}, "r2SCAN": {"vacuum_step_hafnia_less_silica_eV": -0.272, "slab_gap_eV": 3.608, "highest_filled_state_shares": {"O": 0.96, "Si": 0.0, "Hf": 0.04, "P": 0.0, "Nd": 0.0}, "lowest_empty_state_shares": {"O": 0.55, "Si": 0.03, "Hf": 0.03, "P": 0.39, "Nd": 0.0}, "threshold_shift_V": -0.994, "largest_force_left_eV_per_angstrom": 1.601, "dopants": {"Nd": {"effective_coordination_number": 4.47, "oxygen_bond_angstrom": 2.337, "share_of_its_oxygens_on_Si": 0.2, "share_of_its_oxygens_on_Hf": 0.5}, "P": {"effective_coordination_number": 3.76, "oxygen_bond_angstrom": 1.531, "share_of_its_oxygens_on_Si": 0.09, "share_of_its_oxygens_on_Hf": 0.64}}, "Si_O_Si_bridges": 46, "oxygens_on_one_Si": 4, "O_O_bonds": 0}, "structure_from_the_learned_potentials": {"cell_angstrom": [10.5, 10.5, 30.0], "elements": "O O Si O O O O O O Si Si O Si Si Si O O O Si O O O Si O O O Si Si O O Si O O O Si O Si O O Si O O O O O Si O Si O Si Si O O Si Si Si O O O O O Si O O O O Si Si O O O O Hf O O Hf Hf O O Hf O O O Hf O O O O O O O O O Hf O O O Hf Hf O O Hf O Hf O O Hf O Hf O Hf O O O Hf O Hf Hf O O O O O Hf Hf O Hf Hf Hf Hf O O O O O O Hf O O O O Hf O O O O O O O P O P P Nd O O P O O O P O O O Nd P O O O O", "tags": "01111011100000101111101111100001011011100010001001100011011011101101010121122121111122211211222211222111122221212111122222112112111111221122222211111111111111111111111111", "positions_angstrom": [[4.499, 5.243, 7.984], [1.817, 2.378, 9.707], [7.241, 3.117, 12.452], [6.378, 7.335, 12.406], [3.864, 7.456, 12.654], [5.368, 9.921, 7.814], [6.484, 4.518, 12.007], [8.745, 0.573, 10.078], [1.679, 8.243, 11.091], [0.792, 3.009, 8.635], [7.914, 2.068, 6.36], [8.447, 5.785, 8.494], [2.76, 0.124, 5.62], [0.438, 2.083, 5.85], [9.051, 6.673, 9.716], [2.792, 8.955, 5.207], [4.03, 4.688, 12.668], [8.945, 8.327, 9.472], [1.57, 6.669, 10.748], [8.122, 6.276, 10.954], [5.26, 9.798, 11.941], [0.823, 3.657, 5.465], [1.978, 9.654, 10.404], [5.888, 0.935, 9.839], [9.61, 9.248, 11.776], [8.397, 3.101, 11.33], [1.569, 1.85, 11.24], [3.788, 9.513, 8.008], [1.086, 4.467, 7.916], [6.609, 2.054, 5.355], [2.963, 7.455, 6.038], [2.804, 6.237, 9.791], [4.731, 3.863, 5.73], [8.428, 1.894, 20.334], [4.202, 5.429, 9.546], [4.02, 1.155, 5.202], [3.717, 3.422, 11.696], [9.069, 6.208, 17.344], [2.164, 0.354, 11.472], [8.201, 5.135, 7.037], [9.337, 1.757, 5.607], [6.716, 5.608, 6.468], [0.01, 1.686, 11.561], [8.079, 3.522, 7.065], [2.84, 0.066, 7.239], [6.01, 0.874, 8.23], [5.478, 6.168, 10.238], [5.057, 2.26, 5.888], [9.622, 5.495, 6.267], [9.303, 2.067, 10.555], [5.519, 0.844, 11.432], [3.342, 8.028, 7.515], [1.396, 0.926, 5.16], [5.08, 5.308, 6.455], [3.182, 6.029, 13.007], [6.59, 6.038, 11.431], [7.493, 1.018, 7.551], [0.567, 9.949, 9.601], [6.685, 1.577, 12.251], [1.676, 6.366, 6.054], [4.004, 3.961, 10.199], [5.217, 8.399, 12.883], [9.836, 2.975, 9.33], [4.261, 6.503, 5.657], [3.338, 9.609, 9.555], [0.12, 6.367, 10.069], [0.707, 5.04, 6.404], [9.56, 9.676, 10.117], [0.707, 1.94, 7.432], [2.189, 3.034, 12.127], [5.08, 1.998, 7.501], [4.345, 1.933, 11.756], [9.063, 4.768, 23.301], [5.441, 4.641, 21.228], [0.943, 9.934, 18.614], [3.811, 2.182, 24.406], [7.311, 2.182, 24.408], [7.074, 4.889, 19.347], [5.56, 6.131, 24.781], [5.19, 0.848, 19.161], [3.382, 1.708, 19.597], [9.074, 9.842, 21.147], [8.554, 8.923, 17.338], [0.433, 10.443, 20.499], [0.307, 8.905, 23.025], [9.064, 3.326, 24.83], [3.811, 8.904, 23.022], [3.202, 3.761, 16.033], [2.698, 9.599, 16.742], [3.815, 6.182, 22.823], [5.654, 7.49, 20.661], [3.496, 6.08, 16.959], [7.305, 8.903, 23.023], [9.056, 10.017, 23.308], [7.309, 6.184, 22.823], [9.056, 0.882, 24.781], [2.13, 9.635, 21.161], [9.979, 7.963, 16.233], [5.559, 10.02, 23.311], [7.315, 3.654, 23.015], [2.06, 3.324, 24.824], [0.465, 3.742, 20.382], [9.561, 3.311, 18.65], [1.809, 5.943, 18.267], [9.038, 4.483, 21.082], [0.311, 6.185, 22.821], [5.564, 4.77, 23.3], [5.56, 0.886, 24.787], [0.308, 7.427, 24.411], [5.652, 2.158, 20.673], [3.809, 7.428, 24.411], [8.348, 7.553, 19.919], [9.055, 8.572, 24.836], [4.285, 9.571, 18.94], [5.25, 6.006, 19.282], [3.28, 6.924, 19.521], [8.844, 5.851, 19.332], [0.309, 2.181, 24.405], [2.059, 6.128, 24.778], [3.813, 3.652, 23.013], [2.059, 0.882, 24.778], [0.307, 0.934, 22.822], [5.495, 9.955, 21.159], [7.139, 3.501, 20.83], [7.306, 7.428, 24.412], [5.896, 7.077, 17.848], [2.961, 2.617, 17.723], [2.059, 10.016, 23.306], [7.26, 8.897, 20.779], [3.882, 8.604, 20.608], [2.994, 5.895, 14.628], [7.177, 2.433, 18.333], [2.171, 4.298, 21.256], [4.753, 1.67, 17.396], [3.817, 0.934, 22.824], [2.059, 8.571, 24.834], [3.876, 3.322, 20.727], [7.483, 3.193, 14.004], [7.306, 0.934, 22.825], [0.311, 3.654, 23.011], [5.556, 8.575, 24.84], [2.063, 4.768, 23.3], [9.06, 6.13, 24.779], [5.562, 3.328, 24.826], [7.053, 10.068, 18.959], [0.301, 9.857, 16.176], [9.053, 0.808, 18.097], [8.834, 0.46, 13.572], [7.05, 0.299, 16.547], [8.593, 2.161, 18.838], [4.284, 4.185, 18.948], [1.412, 10.271, 17.159], [3.799, 5.146, 15.762], [6.628, 3.006, 15.968], [9.848, 6.202, 15.12], [1.597, 1.307, 17.104], [7.896, 10.244, 17.639], [0.964, 7.445, 17.323], [8.781, 4.032, 16.125], [0.623, 4.84, 16.782], [9.342, 9.655, 13.215], [0.322, 5.764, 19.626], [0.692, 1.808, 20.304], [5.273, 5.025, 15.49], [4.732, 8.517, 16.604], [9.734, 5.174, 16.271], [1.775, 3.865, 18.772], [1.772, 5.958, 12.2], [9.632, 8.534, 14.128], [5.33, 8.769, 14.424]]}, "structure_after_r2SCAN": {"cell_angstrom": [10.5, 10.5, 30.0], "elements": "O O Si O O O O O O Si Si O Si Si Si O O O Si O O O Si O O O Si Si O O Si O O O Si O Si O O Si O O O O O Si O Si O Si Si O O Si Si Si O O O O O Si O O O O Si Si O O O O Hf O O Hf Hf O O Hf O O O Hf O O O O O O O O O Hf O O O Hf Hf O O Hf O Hf O O Hf O Hf O Hf O O O Hf O Hf Hf O O O O O Hf Hf O Hf Hf Hf Hf O O O O O O Hf O O O O Hf O O O O O O O P O P P Nd O O P O O O P O O O Nd P O O O O", "tags": "01111011100000101111101111100001011011100010001001100011011011101101010121122121111122211211222211222111122221212111122222112112111111221122222211111111111111111111111111", "positions_angstrom": [[4.499, 5.243, 7.984], [1.82, 2.386, 9.71], [7.287, 3.222, 12.538], [6.441, 7.429, 12.39], [3.945, 7.554, 12.497], [5.368, 9.921, 7.814], [6.537, 4.618, 12.069], [8.76, 0.588, 10.107], [1.676, 8.273, 11.03], [0.792, 3.009, 8.635], [7.914, 2.068, 6.36], [8.447, 5.785, 8.494], [2.76, 0.124, 5.62], [0.438, 2.083, 5.85], [9.082, 6.686, 9.703], [2.792, 8.955, 5.207], [4.025, 4.748, 12.702], [8.991, 8.345, 9.48], [1.595, 6.7, 10.714], [8.167, 6.308, 10.953], [5.317, 9.898, 11.944], [0.823, 3.657, 5.465], [1.984, 9.691, 10.382], [5.927, 0.987, 9.841], [9.749, 9.31, 11.778], [8.434, 3.123, 11.394], [1.591, 1.872, 11.252], [3.788, 9.513, 8.008], [1.086, 4.467, 7.916], [6.609, 2.054, 5.355], [2.963, 7.455, 6.038], [2.84, 6.285, 9.761], [4.731, 3.863, 5.73], [9.068, 2.67, 20.282], [4.236, 5.469, 9.553], [4.02, 1.155, 5.202], [3.702, 3.484, 11.721], [9.59, 7.015, 17.389], [2.161, 0.366, 11.478], [8.201, 5.135, 7.037], [9.337, 1.757, 5.607], [6.716, 5.608, 6.468], [0.028, 1.678, 11.596], [8.079, 3.522, 7.065], [2.84, 0.066, 7.239], [6.01, 0.874, 8.23], [5.524, 6.192, 10.237], [5.057, 2.26, 5.888], [9.622, 5.495, 6.267], [9.31, 2.081, 10.596], [5.536, 0.94, 11.442], [3.342, 8.028, 7.515], [1.396, 0.926, 5.16], [5.08, 5.308, 6.455], [3.246, 6.165, 12.952], [6.636, 6.118, 11.446], [7.493, 1.018, 7.551], [0.591, 10.007, 9.555], [6.614, 1.758, 12.299], [1.676, 6.366, 6.054], [4.006, 4.019, 10.227], [5.274, 8.494, 12.862], [9.846, 2.974, 9.356], [4.261, 6.503, 5.657], [3.355, 9.644, 9.551], [0.152, 6.359, 10.032], [0.707, 5.04, 6.404], [9.602, 9.698, 10.127], [0.707, 1.94, 7.432], [2.171, 3.082, 12.131], [5.08, 1.998, 7.501], [4.296, 1.974, 11.711], [9.774, 5.617, 23.441], [6.152, 5.373, 21.391], [1.512, 10.697, 18.768], [4.522, 3.03, 24.547], [8.022, 3.031, 24.549], [7.73, 5.626, 19.503], [6.271, 6.979, 24.922], [6.002, 1.76, 18.988], [4.137, 2.472, 19.67], [9.781, 10.637, 21.307], [9.126, 9.706, 17.346], [1.123, 11.272, 20.66], [1.018, 9.754, 23.165], [9.775, 4.175, 24.971], [4.522, 9.753, 23.162], [3.613, 4.501, 16.245], [3.32, 10.324, 16.961], [4.526, 7.031, 22.963], [6.296, 8.308, 20.75], [3.91, 6.95, 16.776], [8.016, 9.752, 23.164], [9.767, 10.866, 23.448], [8.02, 7.033, 22.963], [9.768, 1.731, 24.921], [2.866, 10.52, 21.273], [10.601, 8.771, 16.282], [6.27, 10.869, 23.451], [8.026, 4.503, 23.155], [2.771, 4.172, 24.965], [1.152, 4.579, 20.479], [10.155, 4.128, 18.646], [2.441, 6.778, 18.356], [9.739, 5.26, 21.194], [1.022, 7.033, 22.962], [6.275, 5.619, 23.44], [6.271, 1.734, 24.928], [1.019, 8.276, 24.551], [6.409, 2.945, 20.621], [4.52, 8.277, 24.551], [8.976, 8.313, 20.017], [9.766, 9.421, 24.976], [5.129, 10.44, 18.946], [5.89, 6.77, 19.47], [3.938, 7.808, 19.503], [9.476, 6.63, 19.381], [1.02, 3.03, 24.545], [2.77, 6.977, 24.918], [4.524, 4.501, 23.153], [2.77, 1.73, 24.918], [1.018, 1.782, 22.962], [6.205, 10.733, 21.329], [7.872, 4.266, 21.009], [8.017, 8.277, 24.552], [6.435, 7.623, 17.869], [3.491, 3.392, 17.92], [2.77, 10.864, 23.446], [7.952, 9.668, 20.97], [4.62, 9.542, 20.616], [3.116, 6.251, 14.564], [7.783, 3.213, 18.272], [2.869, 5.022, 21.375], [5.362, 2.762, 17.394], [4.528, 1.782, 22.964], [2.77, 9.42, 24.974], [4.61, 4.033, 20.913], [7.581, 3.334, 14.083], [8.018, 1.783, 22.965], [1.022, 4.502, 23.151], [6.267, 9.424, 24.98], [2.774, 5.616, 23.44], [9.771, 6.979, 24.92], [6.273, 4.177, 24.966], [7.843, 10.848, 19.246], [0.946, 10.633, 16.294], [9.597, 1.619, 17.987], [8.604, 0.41, 13.468], [7.229, 0.883, 16.95], [9.206, 2.967, 18.789], [4.815, 5.037, 19.167], [2.024, 11.011, 17.319], [4.106, 5.838, 15.715], [7.044, 4.018, 16.054], [10.387, 7.045, 15.151], [2.218, 2.039, 17.263], [8.436, 10.961, 17.798], [1.514, 8.248, 17.429], [9.232, 4.92, 16.035], [1.11, 5.637, 16.827], [9.651, 9.932, 13.158], [0.953, 6.597, 19.718], [1.346, 2.636, 20.355], [5.562, 5.729, 15.302], [5.249, 9.11, 16.674], [10.248, 6.004, 16.294], [2.34, 4.734, 18.829], [1.822, 6.026, 12.175], [10.599, 9.331, 14.106], [5.352, 8.84, 14.411]]}, "notes_on_the_results": {"known_limit": "Where our DFT code holds a lanthanide's 4f shell in the core, it uses pslibrary's PAW files with an added f projector. That projector was set by agreement with VASP, so a repeat in VASP isn't wholly independent. "}, "run_times": ["melt and quench of 2 cells with the learned potential PET-MAD, 64 runs (170 atoms): 2,519 to 5,143 s each on 4 vCPUs (AMD EPYC, Intel Xeon).", "r²SCAN relaxation in our DFT code, 127 runs (170 atoms): 147 to 1,183 s each on 16 vCPUs (AMD EPYC, Intel Xeon).", "HSE06 single point in our DFT code, 4 runs (170 atoms): 701 to 963 s each on 16 vCPUs (Intel Xeon).", "r²SCAN relaxation in our DFT code (170 atoms): 905 s on 16 vCPUs (Intel Xeon)."]}